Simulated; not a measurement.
{"formula": "Cu2NbAl", "space_group": "P4/mmm", "property": "relaxed structure and formation energy", "method": {"name": "r²SCAN", "program": "dft", "known_error": "On alloys and other crystals with few anions or none in our tests, it missed measured formation enthalpies by 0.05 eV per atom and volumes by 1.5% on average. Its competing phases and elements may have used any of our builds. Put on one zero, their energies agreed within 0.13 meV per atom in nine of ten, but about one magnetic run in fifty ended in another state."}, "notes": ["A learned potential took the relaxation's first steps, and DFT finished it. No distortion of lower symmetry was looked for, except any that an order of spins or orbitals brings, so the crystal may be unstable against one.", "The hull is built from a list of measured and predicted phases of these elements, in the same method. Most of those were relaxed by a learned potential and then loosely by DFT, which in a few left the potential's cell as it was.", "In our tests the cohesive energies of 22 transition metals missed by 0.4 eV per atom on average, and a compound carries its elements' errors in proportion.", "The states at the Fermi level are averaged over about 0.1 eV.", "The formation energy is relative to fcc Cu, bcc Nb and fcc Al.", "Our list of phases has no other structure of this formula, so none was compared."], "values": {"formation_energy_eV_per_atom": -0.146, "energy_above_hull_meV_per_atom": 130, "cohesive_energy_eV_per_atom": 4.6, "band_gap_eV": 0.0, "states_at_fermi_level_per_eV_per_atom": 0.6, "unenhanced_sommerfeld_coefficient_mJ_per_K2_per_mol_of_atoms": 1.42, "density_g_per_cm3": 7.43, "volume_Å3_per_atom": 13.81, "magnetic_order": "none", "list_of_orders": [{"order": "parallel spins", "energy_meV_per_magnetic_atom": -1.0}, {"order": "no moments", "energy_meV_per_magnetic_atom": 0}], "dimensions_of_bonding": 3, "is_polar": false, "nearest_neighbours_Å": {"Cu–Al": 2.52, "Cu–Nb": 2.77}, "neighbours": {"Cu": "4 Al at 2.52 Å, 4 Nb at 2.77 Å and 4 Cu at 2.84 Å", "Nb": "8 Cu at 2.77 Å and 4 Nb at 2.84 Å [cuboctahedron]", "Al": "8 Cu at 2.52 Å and 4 Al at 2.84 Å [distorted cuboctahedron]"}, "shortest_distances_of_other_pairs_Å": {"Nb–Al": 3.43}, "lowest_mixture_of_other_formulas": [{"formula": "NbCuAl", "space_group": "Cmcm", "share_of_atoms": 0.75, "formation_energy_eV_per_atom": -0.367, "structure_is_from": "our own calculations"}, {"formula": "Cu", "share_of_atoms": 0.25}], "energy_above_that_mixture_meV_per_atom": 130}, "structure": {"cell": {"a": 2.839, "c": 6.85}, "sites": [["Cu", "2g", 0, 0, 0.2785], ["Nb", "1c", 0.5, 0.5, 0], ["Al", "1d", 0.5, 0.5, 0.5]], "relaxed_in": "r²SCAN", "before_relaxation": {"source": "a calculated one from the Alexandria database", "space_group": "P4/mmm", "cell": {"a": 2.867, "c": 6.903}, "sites": [["Cu", "2g", 0, 0, 0.2778], ["Nb", "1c", 0.5, 0.5, 0], ["Al", "1d", 0.5, 0.5, 0.5]]}}, "notes_on_the_results": {"notes": ["This is the lowest state found from seven collinear starts. The list's distances and energies, per Nb, are from rougher runs with fewer k-points, on the structure relaxed from parallel spins. With the two compared states relaxed and with the full k-points, the lowest of them loses its moments."]}, "run_times": {"relaxation_and_ground_state": ["The learned potential PET-MAD, first guess at the structure, which DFT may not use (4 atoms): 13 s on 4 vCPUs (Intel Xeon).", "r²SCAN single point, 9 runs: from 8 s (4 atoms, 576 k-points, light settings) to 61 s (8 atoms, 288 k-points, spin-polarised, light settings) on 4 vCPUs (Intel Xeon), summing to 3.9 min.", "r²SCAN relaxation (4 atoms, 648 k-points, 5 steps): 15 s on 4 vCPUs (Intel Xeon).", "r²SCAN relaxation, 3 runs (4 atoms, 3,888 k-points): from 8 s (spin-polarised, 5 steps) to 33 s (spin-polarised, 6 steps) on 16 vCPUs, summing to 53 s.", "r²SCAN single point with band energies (4 atoms, 768 k-points, bands at 337 k-points): 12 s on 4 vCPUs (Intel Xeon).", "Together these used 32 vCPU-minutes."]}}